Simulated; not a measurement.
{"formula": "In2Sn", "space_group": "C2/m", "property": "plasma frequency and Fermi velocity", "method": {"name": "r²SCAN", "program": "The DFT code and BoltzTraP2 26.3.1", "known_error": "In our tests on 28 metals, its plasma frequencies missed the measured ones by 13% in the median and were mostly too high, most of all in the magnets Fe and FeSn, at 1.7 and 2.6 times the measured."}, "notes": ["BoltzTraP2 interpolated the bands from 2678 irreducible k-points. The sums over the Fermi surface are at 300 K, without spin–orbit coupling. The plasma frequency is Drude's, unscreened. All electrons are taken to have one mean free path λ, which isn't calculated. Correlations that make electrons heavier are left out.", "The remaining notes are on the crystal's structure and ground state.", "r²SCAN puts grey tin, the reference for Sn, about 0.1 eV per atom too far below white tin, the metal (against the real difference in Mehl et al., arXiv:2010.07168). So a metal's formation energy can be about 0.1 eV too high for each Sn atom, as our fit to measured intermetallics also finds, with a wide scatter. That changes its energy above the hull only where elemental Sn is a competing phase."], "caution": "The crystal's structure or ground state is in some doubt; see the notes after the results.", "structure": {"cell": {"a": 12.383, "b": 4.118, "c": 7.417, "beta": 119.82}, "sites": [["In", "4i", -0.0406, 0, 0.175], ["In", "4i", 0.3015, 0, 0.8319], ["Sn", "4i", 0.3772, 0, 0.4895]], "relaxed_in": "r²SCAN", "starting_structure": "a calculated one from the Alexandria database"}, "values": {"plasma_frequency_eV": 7.45, "rms_fermi_velocity_1e5_m_per_s": 11.7, "resistivity_times_mean_free_path_1e-16_ohm_m2": 11.0, "lowest_plasma_frequency_eV": 6.46, "highest_plasma_frequency_eV": 8.5, "resistivity_times_mean_free_path_along_best_axis_1e-16_ohm_m2": 8.81, "resistivity_times_mean_free_path_along_worst_axis_1e-16_ohm_m2": 14.0}, "ground_state": {"method": "r²SCAN", "program": "dft", "energy_above_hull_meV_per_atom": 62, "magnetic_order": "none"}, "notes_on_the_results": {"notes": ["The plasma frequency is 8.50 eV along b, 7.25 at 7° from the normal to the ab plane and 6.46 at 7° from a, with a root mean square of 7.45. On their own k-mesh, these sums have 0.42 states per eV and atom at the Fermi level.", "The resistivity times λ is 8.81 × 10⁻¹⁶ Ω m² along b, 11.3 at 6° from the normal to the ab plane and 14.0 at 6° from a, with a harmonic mean of 11.0.", "The remaining notes are on the crystal's structure and ground state.", "The crystal's relaxation moved far from the starting structure."]}, "run_times": {"this_property": ["r²SCAN single point with band energies, 7 runs (6 atoms, 288 k-points): from 9 s (bands at 144 k-points) to 30 s (bands at 2,678 k-points) on 16 vCPUs, summing to 97 s.", "BoltzTraP2, band interpolation and Boltzmann transport, 4 runs (6 atoms): from 7 s (6 bands, 144 irreducible k-points) to 35 s (7 bands, 2,678 irreducible k-points) on 4 vCPUs (AMD EPYC), summing to 61 s.", "Together these used 30 vCPU-minutes."]}}